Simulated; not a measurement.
{"formula": "Tl3In4GaI8", "space_group": "R-3m", "property": "Bader charges", "method": {"name": "r²SCAN+rVV10, with Bader's analysis of the density", "program": "our DFT code", "known_error": "In our tests on over 100 crystals, our DFT code's and VASP's mean charges of an element differed by 0.01 e in the median, and by about 0.3 e at most, in perchlorates, where our DFT code's match a calculation with all the electrons."}, "notes": ["A Bader charge is not an oxidation state: in a salt it's usually smaller, and in an alloy it also counts how the atoms share the space.", "Our own script averages the atoms' charges, and gives any maximum of the density on a bond between two like atoms of a non-metal or metalloid to those atoms.", "The values leave out spin–orbit coupling.", "The remaining notes are on the crystal's structure and ground state.", "Without spin–orbit coupling, the gap in r²SCAN+rVV10 of a halide of Tl or Pb is typically about 10% too narrow.", "With spin–orbit coupling a gap in r²SCAN+rVV10 is usually too narrow, so it needn't be nearer the real one than the gap without."], "structure": {"cell": {"a": 9.72, "c": 23.781}, "sites": [["Tl", "9d", 0.5, 0, 0.5], ["In", "3a", 0, 0, 0], ["In", "9e", 0.5, 0, 0], ["Ga", "3b", 0, 0, 0.5], ["I", "6c", 0, 0, 0.2511], ["I", "18h", 0.1621, 0.8379, 0.5821]], "relaxed_in": "r²SCAN+rVV10", "starting_structure": "a calculated one from the Alexandria database"}, "values": {"mean_charges_e": {"Tl": 0.57, "In": 0.63, "Ga": 0.57, "I": -0.6}, "mean_basin_volumes_Å3": {"Tl": 33.2, "In": 32.1, "Ga": 26.6, "I": 49.2}}, "ground_state": {"method": "r²SCAN+rVV10", "program": "our DFT code", "energy_above_hull_meV_per_atom": 65, "magnetic_order": "none"}, "run_times": {"this_property": ["Our DFT code, r²SCAN+rVV10 single point with Bader charges (16 atoms, 4×4×4 k-mesh): 81 s on 4 vCPUs (Intel Xeon)."]}}